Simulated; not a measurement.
{"property": "capture of carriers at a defect's level", "host": "α-Al₂O₃", "formula": "Al2O3", "space_group": "R-3c", "defect": "an interstitial Cu", "symbol": "Cu_i", "level": "(0/-1)", "method": "Every value is calculated by DFT, and not measured, in our plane-wave PAW DFT code. Each is under its method's name: the screened hybrid HSE06; DD-r²SCAN, which is r²SCAN with a share of 1/ε∞ = 0.322 of unscreened exact exchange; the middle-range hybrid HISS; or plain r²SCAN, whose gap is too narrow. The cell has 190 sites, on r²SCAN's lattice, with one mean-value k-point and smooth cutoffs centred on 510 eV (HSE06 and HISS) and 540 eV (DD-r²SCAN and r²SCAN). Each charge's start came from a search of many sites, shapes and spins in r²SCAN and HSE06, on an earlier build. HSE06 relaxed those starts. To find two states that a downhill path joins, one charge's structure is then given the other charge and relaxed. Each method relaxed both states at those spins, and followed each along the line through the minima, with closed shells kept unpolarised. Lower electronic states were searched for at both minima's structures, and not at the other points. The points take a looser SCF tolerance than the default, which moved a test's energy by under 0.2 meV. Where the carrier leaves its orbital on the defect, the difference of the two curves is extended as a straight line. Levels have Kumagai and Oba's correction (Phys. Rev. B 89, 195205), and count from that method's own band edges. The ions beyond the cell are added, as a second vibration that a point charge displaces, to the relaxation energies, Huang–Rhys factors, light, barriers and cross-sections. Cross-sections follow Alkauskas, Yan and Van de Walle (Phys. Rev. B 90, 075202), on each method's anharmonic curves. All take HSE06's electron–phonon coupling with the bands within 26 meV of the edge, uncorrected for the cell's charge, and a point charge's Sommerfeld factor at HSE06's harmonic mean mass. That analysis is by our own code. There is no spin–orbit coupling, dispersion term, vibrational entropy or narrowing of the gap by vibrations.", "lab_check": {"result": "This kind missed most of the marks that were set before it was compared with measurements. Only its levels passed. The figures are HSE06's, mostly for Si, Ge and GaN, and no gate oxide or silicon nitride was checked.", "levels": "Passed in HSE06 and DD-r²SCAN, and missed in the other two. 55 of 57 were found, and missed by 0.13 eV on average (10% of the gap), and by up to 0.67. DD-r²SCAN's missed by 0.13, HISS's by 0.18 and r²SCAN's by 0.28. Differences within a host missed by 0.14 eV, which is 90% of their mean size, though those over 0.2 eV had the right sign in 93% of pairs. The only three in oxides (Ga₂O₃ and ZnO) were all about 0.4 eV too shallow (34 to 71% of their depth). HSE06's gaps of GaN and AlN are 8% too narrow, and the other hybrids' 5 to 16% too wide. Oxides' gaps may be further off.", "relaxation_energies": "Missed. 20 were too large by 0.17 eV on average (53% of the measured mean), as an offset and not a factor, and the other hybrids' were larger still. In GaN about 0.07 eV of that comes from how the measured ones are defined. Changes within a host were good to 28%, and those over 0.1 eV had the right sign in 96% of pairs. Ten phonon energies were 37% too low, largely as they leave out the ions beyond the cell.", "light": "Missed. All 16 energies were too low, by 0.45 eV on average (17%; DD-r²SCAN's missed by 12% and HISS's by 11%) and by up to 1.3 in ZnO, though changes over 0.2 eV within a host all had the right sign. Ten widths in GaN were within 11% on average, but their order was unreliable.", "cross_sections": "Missed badly. 30 of 44 got a value. The 16 that release under three times their relaxation energy were off by a median factor of 10, and by up to 10⁵. The other 14 were off by a median factor of about 6,000, and by up to 10¹⁰ or more, nearly all too low, as were all 7 at attractive centres.", "barriers": "Missed. The cross-sections' own had a value for only 11, which missed by 0.02 eV on average, or as much as their size. Of the 16 classical barriers on the curves, 8 were under 0.1 eV, and the rest were 0.12 to 2.3 eV. So a high barrier or a small cross-section here doesn't show that the real capture is slow."}, "known_error": "A random sample, of 69 levels of 25 defects, was repeated in HSE06 in a cell about twice as large, at one k-point. In gaps over 2 eV the levels moved by 0.3% of the gap on average, the relaxation energies by 1.5% of their mean and the barriers by 5% of theirs. In narrower gaps those were 1.3%, 7% and 27%, the last mostly in a few cases. Cross-sections typically moved under twofold, but at worst by over 10⁵ (in Ge). By the later, fuller set of those repeats, about one in nine distances between the minima, and one in seven Huang–Rhys factors, moved by 10% or more. Searching 26 crossings in all coordinates changed their barriers by about 20% of their mean, and lowered 5 by over 0.1 eV. In a small cell, VASP's HSE06 repeated 172 sums of the two relaxation energies to 0.3% of their mean in the wider gaps, and to 0.5% in the narrower. In one more it ended in another electronic state, and was 55% higher. A barrier that rests on an extended curve is rough. Searching 61 defects again, with three times the random moves, found a lower state at 7 of their 183 stable charges (4%).", "definitions": "Q is the mass-weighted distance along the straight line from the higher charge's minimum (x = 0) to the lower's (x = 1). A charge's relaxation energy is its energy at the other's structure above its own minimum. Its phonon energy is from the cell's curvature along Q about that minimum, and its Huang–Rhys factor counts the phonons in its relaxation. A barrier on the curves is the least classical energy at which the two states meet, with the carrier at its band's edge. Tunnelling or a crossing off the line can make a real activation energy far lower, and a repulsive centre's field adds to it. Marcus's is (released − λ)²/4λ, for the mean relaxation energy λ, where the two are within twofold. A capture is inverted if it releases more than the final charge's relaxation energy. Light's energies are vertical ones, between the level and that band's edge. They're given where they lie in the gap and both charges keep the carrier on the defect, and don't show that it glows. A width is at half height, for a Gaussian. It takes one vibration along the line for all those in the cell, and so is narrower than they would give wherever soft and stiff ones both take part. A cross-section is for direct capture by many phonons alone, into one final structure, and is the coefficient over √(3kT/m), with the density-of-states mass. It leaves out capture through excited or hydrogen-like states, other vibrations, Auger capture and light, so a real one can be far larger. The carrier is taken to be in its band, though many oxides trap holes by themselves. A host's atom between the sites, with an empty site beside it, has sometimes just swung aside by about 1 Å, with its bonds whole. A small v is a vacancy.", "notes_with_values_in_HSE06_unless_they_name_another_method": ["Some of these results are doubtful; see the notes after them."], "band_gap_eV": {"HSE06": 8.11, "DD-r²SCAN": 10.15, "HISS": 9.45, "r²SCAN": 7.15}, "level_above_valence_band_eV": {"HSE06": 7.32, "DD-r²SCAN": 8.73, "HISS": 8.22, "r²SCAN": 6.45}, "distance_between_the_minima_u½Å": {"HSE06": 4.51, "DD-r²SCAN": 6.49, "HISS": 6.38, "r²SCAN": 3.82}, "longest_move_of_an_atom_Å": {"HSE06": 0.43, "DD-r²SCAN": 0.66, "HISS": 0.65, "r²SCAN": 0.5}, "part_of_each_relaxation_energy_from_ions_beyond_the_cell_eV": 0.39, "states": [{"charge": 0, "net_spin_μB": 1, "structure_in_HSE06": "One Cu lies between the sites, with 6 O at 2.01 to 2.33 Å and 3 Al at 2.12 to 2.61 Å. Of the host's other atoms, these have drawn apart: Al–O from 1.86 to 2.43 Å.", "relaxation_energy_eV": {"HSE06": 1.61, "DD-r²SCAN": 1.8, "HISS": 1.76, "r²SCAN": 2.07}, "phonon_energy_meV": {"HSE06": 23, "DD-r²SCAN": 22, "HISS": 21, "r²SCAN": 34}, "Huang_Rhys_factor": {"HSE06": 56.0, "DD-r²SCAN": 69.0, "HISS": 68.0, "r²SCAN": 53.0}}, {"charge": -1, "net_spin_μB": 0, "structure_in_HSE06": "One Cu lies between the sites, with 4 O at 2.00 to 2.58 Å and 4 Al at 2.12 to 2.43 Å. Of the host's other atoms, these have drawn apart: Al–O from 1.86 to 2.76 Å.", "relaxation_is_a_rough_one_from_an_extended_curve_in": "r²SCAN", "relaxation_energy_eV": {"HSE06": 1.3, "DD-r²SCAN": 1.52, "HISS": 1.6, "r²SCAN": 1.21}, "phonon_energy_meV": {"HSE06": 24, "DD-r²SCAN": 21, "HISS": 22, "r²SCAN": 27}, "Huang_Rhys_factor": {"HSE06": 41.0, "DD-r²SCAN": 56.0, "HISS": 59.0, "r²SCAN": 34.0}}], "electron_capture": {"reaction": "Cu_i(0) + e⁻ → Cu_i(-1)", "centre": "neutral", "energy_released_eV": {"HSE06": 0.79, "DD-r²SCAN": 1.42, "HISS": 1.22, "r²SCAN": 0.7}, "barrier_rests_on_an_extended_curve_in": "r²SCAN", "barrier_on_the_curves_eV": {"HSE06": 0.08, "DD-r²SCAN": 0.0, "HISS": 0.04, "r²SCAN": 0.08}, "Marcus's_barrier_eV": {"HSE06": 0.07, "DD-r²SCAN": 0.01, "HISS": 0.03, "r²SCAN": 0.13}, "absorbed_light_that_frees_the_carrier_eV": {"HSE06": 2.4, "DD-r²SCAN": 3.23, "HISS": 2.98, "r²SCAN": 2.76}, "doubts_on_the_cross_section": "A value over 1.1e-13 cm² passes what s-wave scattering allows at 300 K, so it only shows that the capture is very fast.", "direct_multiphonon_cross_section_at_300_K_cm²": {"HSE06": 2.7e-14, "DD-r²SCAN": 5.9e-13, "HISS": 1.9e-13, "r²SCAN": 2.1e-14}, "its_range_among_the_hybrids_in_decades": 1.3, "in_HSE06": {"coupling_eV_per_u½Å": 0.11, "coupling_taken_at": "Cu_i(-1)", "Sommerfeld_factor_at_300_K": 1.0, "coefficient_at_300_K_cm³_per_s": 5.2e-07, "cross_section_cm²": {"150 K": 2.4e-14, "450 K": 3.1e-14}, "its_activation_energy_near_300_K_eV": 0.01}}, "hole_capture": {"reaction": "Cu_i(-1) + h⁺ → Cu_i(0)", "centre": "attractive", "energy_released_eV": {"HSE06": 7.32, "DD-r²SCAN": 8.73, "HISS": 8.22, "r²SCAN": 6.45}, "barrier_on_the_curves_eV": {"HSE06": "over 2.5", "DD-r²SCAN": "over 2.5", "HISS": "over 2.5", "r²SCAN": "over 2.5"}, "Marcus's_barrier_eV": {"HSE06": "over 2.5", "DD-r²SCAN": "over 2.5", "HISS": "over 2.5", "r²SCAN": "over 2.5"}, "emitted_light_eV": {"HSE06": 5.72, "DD-r²SCAN": 6.92, "HISS": 6.47, "r²SCAN": 4.39}, "its_width_at_0_K_eV": {"HSE06": 0.61, "DD-r²SCAN": 0.58, "HISS": 0.57, "r²SCAN": 0.72}, "doubts_on_the_cross_section": "In HSE06 the capture releases over three times its relaxation energy, where one vibration gives far too little, and other routes usually take over. An attractive centre often captures much faster through its hydrogen-like states.", "direct_multiphonon_cross_section_at_300_K_cm²": {"HSE06": "under 1e-24", "DD-r²SCAN": "under 1e-24", "HISS": "under 1e-24", "r²SCAN": "under 1e-24"}, "in_HSE06": {"coupling_eV_per_u½Å": 0.0095, "coupling_taken_at": "Cu_i(0)", "Sommerfeld_factor_at_300_K": 15.0}}, "agreement_between_methods": {"the_level_lies": {"in the gap's upper half": "HSE06, DD-r²SCAN, HISS and r²SCAN"}, "the_lower_barrier_on_the_curves_is": {"the electron's": "HSE06, DD-r²SCAN, HISS and r²SCAN"}, "the_electron's_capture_is": {"not inverted": "HSE06, DD-r²SCAN, HISS and r²SCAN"}, "the_hole's_capture_is": {"inverted": "HSE06, DD-r²SCAN, HISS and r²SCAN"}, "range_of_λ_among_the_hybrids_as_percent_of_its_mean": 14}, "atoms_in_HSE06": {"orbital_that_takes_the_carrier": "By Löwdin's projections at x = 0.5 and one k-point, which can make like atoms differ, it has 28% on Al1 (mostly p), 20% on Cu1 (mostly s), 10% on O2 (mostly p), 8% on O4 (mostly p) and 7% on O6 (mostly p), and 3% on the half of the atoms that is furthest from the defect.", "bonds_and_near_distances_that_change_most_Å_from_0_to_-1": ["O4–Cu1 2.194 → 2.576", "O5–Cu1 2.286 → 2.666", "O6–Cu1 2.333 → 2.616", "Al1–O4 2.258 → 2.028", "Al3–O8 2.019 → 2.224", "O7–Al1 1.835 → 2.026"], "columns": "atom | place at x = 0, in Å from the defect's middle | move to x = 1, in Å | moments at x = 0 and 1, in μB | Bader charges likewise", "nearest_atoms": ["Cu1 | 0.00 0.00 0.00 | -0.42 0.08 -0.07 | 0.23 0.00 | 0.10 -0.54", "O1 | -0.68 -1.34 -1.34 | 0.03 -0.03 -0.08 | 0.00 0.00 | -1.68 -1.67", "O2 | -1.82 0.21 0.94 | -0.37 -0.02 0.10 | 0.12 0.00 | -1.68 -1.70", "Al1 | 0.32 0.16 2.09 | 0.12 -0.08 -0.21 | 0.22 0.00 | 2.38 2.35", "O3 | -0.54 1.59 -1.29 | -0.02 0.04 -0.05 | 0.01 0.00 | -1.69 -1.68", "O4 | 1.11 -1.63 0.96 | 0.07 0.02 0.08 | 0.11 0.00 | -1.70 -1.75", "Al2 | 0.24 0.10 -2.27 | 0.06 0.00 0.04 | 0.00 0.00 | 2.58 2.57", "O5 | 1.89 0.00 -1.28 | 0.06 -0.01 -0.01 | 0.01 0.00 | -1.70 -1.73", "O6 | 1.28 1.68 0.98 | 0.08 -0.02 0.02 | 0.10 0.00 | -1.72 -1.75", "Al3 | -2.19 1.47 2.25 | 0.08 -0.02 0.07 | 0.01 0.00 | 2.59 2.59", "O7 | -0.53 1.37 3.17 | 0.05 -0.02 -0.01 | 0.01 0.00 | -1.74 -1.75", "O8 | -3.73 1.55 0.94 | -0.11 0.11 -0.01 | 0.01 0.00 | -1.72 -1.71"]}, "curves_in_HSE06": {"columns": "x | Q in u½Å | the cell's energy in eV above its own minimum, of Cu_i(0) | of Cu_i(-1). Brackets mark a point that the curve leaves out, as one charge's electrons are changing their state there or before it, and a dash one that wasn't obtained.", "points": ["-1.24 | -5.61 | 2.649 | (3.779)", "-0.96 | -4.32 | 1.436 | (2.598)", "-0.66 | -2.97 | 0.629 | (1.832)", "-0.34 | -1.53 | 0.154 | (1.320)", "0.00 | 0.00 | 0.000 | 0.901", "0.25 | 1.13 | 0.078 | 0.590", "0.50 | 2.26 | 0.306 | 0.296", "0.75 | 3.39 | 0.683 | 0.081", "1.00 | 4.51 | 1.211 | 0.000", "1.33 | 6.02 | 2.167 | 0.168", "1.62 | 7.33 | 3.257 | 0.619", "1.92 | 8.66 | 4.660 | 1.422", "2.21 | 9.99 | 6.420 | 2.637"]}, "host_crystal": {"primitive_cell_Å": ["-4.7596 0.0000 0.0000", "2.3798 -4.1219 0.0000", "-2.3798 1.3740 4.3321"], "supercell_matrix": [[-2, -3, -1], [0, 2, -1], [3, 0, -1]], "nearest_image_Å": 12.7, "means_over_directions_in_r²SCAN": {"optical_permittivity": 3.1, "static_permittivity": 10.1, "mean_longitudinal_optical_phonon_meV": 108}, "masses_of_one_band_and_valley_in_HSE06": {"electron": {"density_of_states": 0.38, "harmonic_mean": 0.38}, "hole": {"density_of_states": 2.1, "harmonic_mean": 0.9}}}, "notes_on_the_results": {"notes_with_values_in_HSE06_unless_they_name_another_method": ["Cu_i(0) is never the lowest charge (a negative U), by at least 0.48 eV: +1 and -1 are equal at 7.24 eV from the valence band's edge.", "This Cu_i(-1) lies 0.56 eV above the lowest that was found at that charge, and so is metastable. The level between the two charges' lowest states is at 6.76 eV from the valence band's edge.", "In DD-r²SCAN and HISS an atom moves by over 0.6 Å, so one straight vibration describes the change only roughly."]}, "run_times": ["HSE06 relaxation and search for lower electronic states in our DFT code, 3 runs (191 atoms): 19 to 34 s each on one H100.", "HSE06 relaxation and search for lower electronic states in our DFT code (191 atoms): 504 s on 32 vCPUs (AMD EPYC 9755).", "HSE06 in our DFT code: both charges' relaxations, the points of both curves, and the searches for lower electronic states (191 atoms): 161 s on one H100.", "HSE06 relaxation of the perfect supercell, and band edges in the primitive cell, in our DFT code (190 atoms): 22 s on one H200.", "HSE06 electron–phonon couplings with the band edges in our DFT code (191 atoms): 106 s on one H100.", "DD-r²SCAN in our DFT code: both charges' relaxations, the points of both curves, and the searches for lower electronic states (191 atoms): 223 s on one H100.", "DD-r²SCAN relaxation of the perfect supercell, and band edges in the primitive cell, in our DFT code (190 atoms): 14 s on one H200.", "HISS in our DFT code: both charges' relaxations, the points of both curves, and the searches for lower electronic states (191 atoms): 238 s on one H100.", "HISS relaxation of the perfect supercell, and band edges in the primitive cell, in our DFT code (190 atoms): 28 s on one H200.", "r²SCAN in our DFT code: both charges' relaxations, the points of both curves, and the searches for lower electronic states (191 atoms): 736 s on 32 vCPUs (AMD EPYC 9755).", "r²SCAN relaxation of the perfect supercell, and band edges in the primitive cell, in our DFT code (190 atoms): 12 s on 32 vCPUs (AMD EPYC)."]}